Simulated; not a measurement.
{"formula": "Ag2Au2Al", "space_group": "Cmc2_1", "property": "relaxed structure and formation energy", "method": {"name": "r²SCAN", "program": "dft", "known_error": "On alloys and other crystals with few anions or none in our tests, it missed measured formation enthalpies by 0.05 eV per atom and volumes by 1.5% on average. Its competing phases and elements may have used any of our builds. Put on one zero, their energies agreed within 0.13 meV per atom in nine of ten, but about one magnetic run in fifty ended in another state."}, "notes": ["A learned potential took the relaxation's first steps, and DFT finished it. No distortion of lower symmetry was looked for, except any that an order of spins or orbitals brings, so the crystal may be unstable against one.", "The values with spin–orbit coupling rest on a further run, with no atom moved. All the others leave it out.", "The hull is built from a list of measured and predicted phases of these elements, in the same method. Most of those were relaxed by a learned potential and then loosely by DFT, which in a few left the potential's cell as it was.", "In our tests the cohesive energies of 22 transition metals missed by 0.4 eV per atom on average, and a compound carries its elements' errors in proportion.", "The states at the Fermi level are averaged over about 0.1 eV.", "A label such as Ag1 counts that element's sites, in the structure's order.", "The formation energy is relative to fcc Ag, fcc Au and fcc Al.", "Our list of phases has no other structure of this formula, so none was compared."], "structure": {"cell": {"a": 4.5, "b": 14.442, "c": 5.339}, "sites": [["Ag", "4a", 0, 0.0325, 0], ["Ag", "4a", 0, 0.2279, 0.0892], ["Au", "4a", 0, 0.1576, 0.5866], ["Au", "4a", 0, 0.3907, 0.7421], ["Al", "4a", 0, 0.42, 0.244]], "relaxed_in": "r²SCAN", "before_relaxation": {"source": "a calculated one from the Alexandria database", "space_group": "Cmc2_1", "cell": {"a": 4.6, "b": 14.721, "c": 5.276}, "sites": [["Ag", "4a", 0, 0.0365, 0], ["Ag", "4a", 0, 0.2328, 0.0782], ["Au", "4a", 0, 0.1544, 0.571], ["Au", "4a", 0, 0.3851, 0.7201], ["Al", "4a", 0, 0.4269, 0.2232]]}}, "values": {"formation_energy_eV_per_atom": -0.143, "energy_above_hull_meV_per_atom": 65, "cohesive_energy_eV_per_atom": 3.38, "band_gap_eV": 0.0, "states_at_fermi_level_per_eV_per_atom": 0.28, "unenhanced_sommerfeld_coefficient_mJ_per_K2_per_mol_of_atoms": 0.67, "density_g_per_cm3": 12.19, "volume_Å3_per_atom": 17.35, "magnetic_order": "none", "formation_energy_with_spin_orbit_eV_per_atom": -0.149, "band_gap_with_spin_orbit_eV": 0.0, "states_at_fermi_level_with_spin_orbit_per_eV_per_atom": 0.29, "dimensions_of_bonding": 3, "is_polar": true, "nearest_neighbours_Å": {"Au–Al": 2.65, "Ag–Al": 2.72, "Ag–Au": 2.78}, "neighbours": {"Ag1": "4 Al (2 at 2.72 and 2 at 3.07 Å), 6 Au (4 at 2.78 to 2.85 and 2 at 3.34 Å) and 3 Ag (2 at 2.83 and 1 at 2.86 Å)", "Ag2": "7 Au at 2.79 to 2.99 Å, 1 Ag at 2.86 Å and 1 Al at 2.89 Å", "Au1": "2 Al at 2.65 Å, 6 Ag at 2.78 to 2.87 Å and 2 Au at 2.99 Å", "Au2": "3 Al (1 at 2.69, 1 at 2.71 and 1 at 2.73 Å), 7 Ag at 2.82 to 3.34 Å and 2 Au at 2.99 Å", "Al": "5 Au at 2.65 to 2.73 Å and 5 Ag (2 at 2.72, 1 at 2.89 and 2 at 3.07 Å)"}, "shortest_distances_of_other_pairs_Å": {"Al–Al": 3.53}, "lowest_mixture_of_other_formulas": [{"formula": "Ag3Au", "space_group": "Pm-3m", "share_of_atoms": 0.533, "formation_energy_eV_per_atom": -0.059, "structure_is_from": "the Materials Project"}, {"formula": "Au7Al4", "space_group": "P2_1/m", "share_of_atoms": 0.367, "formation_energy_eV_per_atom": -0.349, "structure_is_from": "our own calculations"}, {"formula": "AuAl2", "space_group": "Fm-3m", "share_of_atoms": 0.1, "formation_energy_eV_per_atom": -0.483, "structure_is_from": "the Materials Project"}], "energy_above_that_mixture_meV_per_atom": 65}, "notes_on_the_results": {"notes": ["No lower state came from starting with parallel spins."]}, "run_times": {"relaxation_and_ground_state": ["The learned potential PET-MAD, first guess at the structure, which DFT may not use (10 atoms): 11 s on 4 vCPUs (AMD EPYC).", "r²SCAN single point, 5 runs (10 atoms): from 16 s (200 k-points, light settings) to 40 s (540 k-points) on 4 vCPUs (Intel Xeon), summing to 2.3 min.", "r²SCAN relaxation, 2 runs (10 atoms): 20 s (216 k-points, 5 steps) and 98 s (540 k-points, 6 steps) on 16 vCPUs (Intel Xeon).", "r²SCAN single point with band energies (10 atoms, 270 k-points, bands at 238 k-points): 30 s on 16 vCPUs (Intel Xeon).", "r²SCAN single point with density of states (10 atoms, 144 k-points, 1,152-point k-mesh for the density of states): 29 s on 16 vCPUs (Intel Xeon).", "r²SCAN+SOC single point with density of states (10 atoms, 144 k-points, 1,152-point k-mesh for the density of states): 59 s on 16 vCPUs (Intel Xeon).", "Together these used 73 vCPU-minutes."]}}